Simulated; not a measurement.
{"formula": "Sr6UO8", "space_group": "Fm-3m", "property": "relaxed structure and formation energy", "method": {"name": "r²SCAN+U (U = 1 eV on uranium)", "program": "dft", "known_error": "On oxides and halides of Ce and uranium in our tests, it missed measured formation enthalpies by 0.04 eV per atom on average."}, "notes": ["A learned potential took the relaxation's first steps, and DFT finished it. No distortion of lower symmetry was looked for, except any that an order of spins or orbitals brings, so the crystal may be unstable against one.", "The values with spin–orbit coupling rest on a further run, with no atom moved and the spins started along c. All the others leave it out.", "The hull is built from a list of measured and predicted phases of these elements, in the same method. Most of those were relaxed by a learned potential and then loosely by DFT, which in a few left the potential's cell as it was.", "The energies of the metals with a U, and of O₂, F₂ and Cl₂, each have a shift that is fitted to measured formation enthalpies.", "A label such as O1 counts that element's sites, in the structure's order.", "Our list of phases has no other structure of this formula, so none was compared.", "The moments on uranium are the spins alone, without the orbital moment, which opposes the spin and is usually as large or larger. The real moments on uranium, and their order, may be quite different, or they may vanish.", "Uranium has no stable isotope, so this crystal is radioactive.", "The formation energy isn't corrected for spin–orbit coupling.", "In our tests on UO₂, CeO₂ and CeF₃, the gap in r²SCAN+U was about 1 to 3 eV too narrow (against the measured gaps in Chen and Kaltsoyannis, J. Phys. Chem. C 126, 11426, 2022; Lukens et al., Chemical Science, 2023; and Itoh et al., Journal of Luminescence, 2009).", "With spin–orbit coupling a gap in r²SCAN+U is usually too narrow, so it needn't be nearer the real one than the gap without.", "r²SCAN+U can choose the wrong magnetic order, or give one to a crystal that really has none."], "caution": "Some of these results are doubtful; see the notes after them.", "structure": {"cell": {"a": 10.291}, "sites": [["Sr", "24d", 0, 0.25, 0.25], ["U", "4a", 0, 0, 0], ["O", "8c", 0.25, 0.25, 0.25], ["O", "24e", 0.2199, 0, 0]], "relaxed_in": "r²SCAN+U (U = 1 eV on uranium)", "before_relaxation": {"source": "a calculated one from the Alexandria database", "space_group": "Fm-3m", "cell": {"a": 10.358}, "sites": [["Sr", "24d", 0, 0.25, 0.25], ["U", "4a", 0, 0, 0], ["O", "8c", 0.25, 0.25, 0.25], ["O", "24e", 0.2169, 0, 0]]}}, "values": {"formation_energy_eV_per_atom": -3.159, "energy_above_hull_meV_per_atom": 42, "band_gap_eV": 1.17, "gap_is_direct": true, "least_direct_gap_eV": 1.17, "density_g_per_cm3": 5.43, "volume_Å3_per_atom": 18.16, "magnetic_order": "ferromagnetic", "kind_of_order_is_decided_in_this_method": false, "net_moment_μB_per_formula_unit": 2.0, "band_gap_with_spin_orbit_eV": 1.01, "dimensions_of_bonding": 3, "is_polar": false, "nearest_neighbours_Å": {"U–O": 2.26, "Sr–O": 2.57}, "neighbours": {"Sr": "6 O (2 at 2.57 and 4 at 2.59 Å) [SrO₆ octahedron, angles 76 to 104°]", "U": "6 O at 2.26 Å [UO₆ octahedron]", "O1": "6 Sr at 2.57 Å", "O2": "1 U at 2.26 Å and 4 Sr at 2.59 Å"}, "shortest_distances_of_other_pairs_Å": {"Sr–Sr": 3.64, "Sr–U": 3.64}, "lowest_mixture_of_other_formulas": [{"formula": "SrO", "space_group": "Fm-3m", "share_of_atoms": 0.533, "formation_energy_eV_per_atom": -3.05, "structure_is_from": "the Materials Project"}, {"formula": "Sr2UO4", "space_group": "Pbam", "share_of_atoms": 0.467, "formation_energy_eV_per_atom": -3.373, "structure_is_from": "Alexandria"}], "energy_above_that_mixture_meV_per_atom": 42}, "notes_on_the_results": {"notes": ["Another state ties with parallel spins, which are shown by convention.", "Through its 6 O, Sr shares edges with 8 Sr and 2 U, and corners with 6 Sr (Sr–O–Sr 166 to 180°). Through its 6 O, U shares edges with 12 Sr.", "The formation energy is relative to fcc Sr (ferromagnetic in r²SCAN, unlike the real metal; the moments lower that metal by about 8 meV per Sr atom), uranium's fitted energy and O₂'s fitted energy.", "The relaxed crystal is itself among the listed phases, one from Alexandria.", "The magnetic order is undecided, since the lowest states are too close to rank with confidence. The spins lie 7.3 Å or more apart and hardly couple, so they would be paramagnetic at all but the lowest temperatures.", "The gap depends on the order: in r²SCAN+U and on the same k-points, another state, with opposed spins and no net moment, has a gap that is 0.08 eV wider.", "An order of the f orbitals strains the crystal by up to 0.3%, which is averaged out in the structure that is given.", "Occupations of the f shells' natural orbitals, out of 1 for each spin, with U = 1 eV on uranium: U, majority 0.99, 0.98, 0.14 × 2, 0.10, 0.05 × 2 and minority 0.10 × 3, 0.05 × 2, 0.04, 0.00. These 5f orbitals are found without spin–orbit coupling, which would mix them, so the real states are combinations of them.", "The electrons with a U may settle in several states, and this is the lowest that a search found in this cell. The orbitals with a U have less symmetry than the starting structure, and the atoms were free to follow.", "The band gap is direct, at Γ. Both edges of the gap belong to the majority spin."]}, "run_times": {"relaxation_and_ground_state": ["The learned potential PET-OMat, first guess at the structure, which DFT may not use (15 atoms): 8 s on 4 vCPUs (Intel Xeon).", "r²SCAN+U single point, 16 runs: from 5 s (15 atoms, 50 k-points, light settings) to 6.9 min (15 atoms, 50 k-points, spin-polarised) on 4 vCPUs, summing to 21 min.", "r²SCAN+U single point, 3 runs (30 atoms, spin-polarised): from 13 s (32 k-points, light settings) to 21 s (98 k-points) on 16 vCPUs (AMD EPYC), summing to 48 s.", "r²SCAN+U search for the lowest filling of the orbitals, 3 runs (15 atoms, 2×2×2 k-mesh, spin-polarised, light settings): 10 s to 5.5 min each on 4 vCPUs (Intel Xeon), summing to 6.4 min.", "r²SCAN+U relaxation, 5 runs (15 atoms, spin-polarised): from 19 s (5×5×5 k-mesh, 2 steps) to 57 s (50 k-points, 7 steps) on 16 vCPUs, summing to 2.6 min.", "r²SCAN+U single point with band energies, 2 runs (15 atoms, 196 k-points, spin-polarised): 14 s (bands at 3 k-points) and 28 s (bands at 32 k-points) on 16 vCPUs (AMD EPYC).", "r²SCAN+U single point with band energies (15 atoms, 3×3×3 k-mesh, bands at 10 k-points, spin-polarised): 39 s on 4 vCPUs (Intel Xeon).", "r²SCAN+U+SOC single point with band energies, 2 runs (15 atoms, 3×3×3 k-mesh): 53 s (bands at 10 k-points) and 1.9 min (with a search for the band edges over many further k-points) on 16 vCPUs (AMD EPYC).", "Together these used 3.8 vCPU-hours."]}}